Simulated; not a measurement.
{"formula": "Y2ScGa2", "space_group": "P4/mbm", "property": "magnetic ground state among collinear orders", "method": {"name": "r²SCAN", "program": "dft", "known_error": "On metals with no moment on V to Ni or in an f shell in our tests, it told rightly whether a magnet has a net moment or is an antiferromagnet in 4 of 7, gave moments to 7 of 18 that have no magnetic order, and made weak magnets' moments several times too large. Its competing phases and elements may have used any of our builds. Put on one zero, their energies agreed within 0.13 meV per atom in nine of ten, but about one magnetic run in fifty ended in another state."}, "values": {"magnetic_order": "none", "kind_of_order_is_decided_in_this_method": true, "net_moment_μB_per_formula_unit": 0.0}, "structure": {"cell": {"a": 7.493, "c": 4.243}, "sites": [["Y", "4g", 0.1762, 0.6762, 0], ["Sc", "2b", 0, 0, 0.5], ["Ga", "4h", 0.3779, 0.8779, 0.5]], "relaxed_in": "r²SCAN", "starting_structure": "a calculated one from the Open Quantum Materials Database"}, "ground_state": {"method": "r²SCAN", "program": "dft", "energy_above_hull_meV_per_atom": 10}, "notes_on_the_results": {"notes": ["No lower state came from starting with parallel or opposed spins."]}}